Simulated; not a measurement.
{"formula": "Ba3Co3(TeO6)(PO4)2", "space_group": "P321", "property": "magnetic ground state among collinear orders", "method": {"name": "r²SCAN+U (U = 2.3 eV on Co)", "program": "dft", "known_error": "On oxides and halides with a U in our tests, it told rightly whether a magnet has a net moment or is an antiferromagnet in 158 of 184, missed measured ordered moments by 0.3 μB on average, and gave an order to 10 of 11 that really have none. Its competing phases and elements may have used one too. Put on one zero, their energies agreed within 0.13 meV per atom in nine of ten, but about one magnetic run in fifty ended in another state."}, "notes": ["The moments are spins alone, and a site's is that within a sphere whose radius is about 0.4 of its atom's shortest bond.", "A label such as O2 counts that element's sites, in the structure's order.", "The values with spin–orbit coupling rest on a further run, with no atom moved and the spins started along c. All the others leave it out.", "In our tests on oxides, the gap in r²SCAN with a U missed measured ones by 0.5 eV on average, and was about as often too wide as too narrow."], "caution": "Some of these results are doubtful; see the notes after them.", "values": {"magnetic_order": "antiferromagnetic", "kind_of_order_is_decided_in_this_method": true, "net_moment_μB_per_formula_unit": 0.0, "site_moments_μB": {"Co": [2.49, -2.49], "O2": [0.06, -0.06]}, "with_spin_orbit": {"sizes_of_spin_moments_μB": {"Co": 2.49}}, "without_it_on_the_same_k_points": {"sizes_of_spin_moments_μB": {"Co": 2.49}}, "list_of_orders": [{"order": "the ground state's order (spins opposed in none of the Co–Co pairs at 3.48 Å, all at 5.32 Å and 2/3 at 5.75 Å)", "energy_meV_per_magnetic_atom": -4.1}, {"order": "spins opposed in none of the Co–Co pairs at 3.48 Å, all at 5.32 Å and none at 5.75 Å", "energy_meV_per_magnetic_atom": -2.1}, {"order": "spins opposed in 2/3 of the Co–Co pairs at 3.48 Å, none at 5.32 Å and 2/3 at 5.75 Å", "energy_meV_per_magnetic_atom": -2.0}, {"order": "spins opposed in none of the Co–Co pairs at 3.48 Å, none at 5.32 Å and 2/3 at 5.75 Å", "energy_meV_per_magnetic_atom": -1.9}, {"order": "parallel spins", "energy_meV_per_magnetic_atom": 0}]}, "structure": {"cell": {"a": 8.497, "c": 5.322}, "sites": [["Ba", "3e", 0.4363, 0, 0], ["Co", "3f", 0.7636, 0, 0.5], ["P", "2d", "1/3", "2/3", 0.5384], ["Te", "1a", 0, 0, 0], ["O", "2d", "1/3", "2/3", 0.2512], ["O", "6g", 0.0938, 0.2146, 0.2088], ["O", "6g", 0.1899, 0.7093, 0.6485]], "relaxed_in": "r²SCAN+U (U = 2.3 eV on Co)", "starting_structure": "a calculated one from the Alexandria database"}, "ground_state": {"method": "r²SCAN+U", "program": "dft", "energy_above_hull_meV_per_atom": 1}, "notes_on_the_results": {"notes": ["By their coarse meshes of k-points, the list's energies can be several meV off.", "Spins are parallel out to 3.48 Å, and opposed in all of the Co–Co pairs at 5.32 Å and in 2/3 at 5.75 Å. The spins form (011) layers 1.0 to 2.3 Å apart, three up and three down.", "This is the lowest state found from nine collinear starts. The list's distances and energies, per Co, are from rougher runs with fewer k-points, on the structure relaxed from parallel spins. With the full k-points, and relaxed only where that promised a gain, this state lies 4.1 meV per Co below parallel spins. Relaxing this order promised next to no gain, so its structure is the one to which the parallel start relaxed. The list leaves out further states, from −1.3 up.", "The electrons with a U may settle in several states, and this is the lowest that a search found in this cell."]}}